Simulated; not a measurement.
{"formula": "BiS2", "space_group": "C2/m", "property": "point defect", "of": {"defect": "As on S's site", "site": ["S", "4i", 0.4229, 0, 0.4653]}, "method": {"name": "HSE06 supercell at one k-point, with the atoms held where r²SCAN+rVV10 left them after a search in PBEsol, and corrected for its size", "program": "VASP 6.6.1, with our DFT code for the band gap and the permittivities, and pydefect 0.10.1 for the correction", "known_error": "Only two deep acceptors' levels were checked, which were 0.06 and 0.13 eV deeper than measured."}, "notes": ["Charges from +3 to −1 were calculated, in a supercell of 48 atoms whose images lie 10.0 Å apart. There, at one mean-value k-point, away from Γ, VASP relaxed 17 defect structures with PBEsol, and then, with r²SCAN+rVV10, the best at each charge that the defect held. A relaxation stops, often at its first step in the second functional, once it is predicted to gain under 4 meV more in the first or 8 meV in the second, and that gain is counted. One that runs out of steps may have up to 50 meV left. The size correction (after Kumagai and Oba) uses a static permittivity of 18 to 112 by axis. Of three sites it is on the one that is lowest at a charge of −1, by 0.08 and 0.60 eV in PBEsol. Its other charges were started only there, and on another site its levels may differ. Of the four sites that S has, only three were calculated.", "Only the nearest neighbours are listed, so longer bonds may be left out.", "The remaining notes are on the crystal's structure and ground state.", "Without spin–orbit coupling, the gap in r²SCAN+rVV10 of a compound of Pb, Bi or Po can be far wider than the real one, as it is in PbTe and Bi₂Te₃.", "With spin–orbit coupling a gap in r²SCAN+rVV10 is usually too narrow, so it needn't be nearer the real one than the gap without."], "structure": {"cell": {"a": 15.835, "b": 4.021, "c": 11.403, "beta": 127.46}, "sites": [["Bi", "4i", 0.1053, 0, 0.3844], ["Bi", "4i", 0.203, 0, 0.1047], ["S", "4i", 0.1565, 0, 0.8409], ["S", "4i", 0.2866, 0, 0.6509], ["S", "4i", 0.4229, 0, 0.4653], ["S", "4i", 0.4642, 0, 0.052]], "relaxed_in": "r²SCAN+rVV10", "starting_structure": "a calculated one from the Materials Project"}, "values": {"host_band_gap_eV": 1.69, "stable_charges": [3, 1, -1], "transition_levels": [{"charges": "+3/+1", "above_valence_band_eV": 0.52, "below_conduction_band_eV": 1.17}, {"charges": "+1/-1", "above_valence_band_eV": 0.57, "below_conduction_band_eV": 1.12}]}, "ground_state": {"method": "r²SCAN+rVV10", "program": "our DFT code", "energy_above_hull_meV_per_atom": 11, "magnetic_order": "none"}, "notes_on_the_results": {"notes": ["VASP then ran HSE06 on six of the defect's structures and on the perfect cell, with the atoms held. Those are the states that were stable in r²SCAN or might become so, and the hybrid hasn't tested any other charge. The valence-band top is the perfect cell's highest level, moved by r²SCAN's step from its k-point to the true top, and the gap of 1.7 eV is HSE06's by our DFT code. These values leave out spin–orbit coupling, which narrows the ground state's gap by 0.40 eV.", "As the Fermi level rises through the gap, the defect's charge goes from +3 to +1, then −1. (+3/+1) lies 0.52 eV above the valence-band top and 1.17 eV below the conduction-band bottom. It takes more than one electron at once (negative U), and there the charge +2 lies 0.24 eV higher. (+1/−1) lies 0.57 eV above the valence-band top and 1.12 eV below the conduction-band bottom. It takes more than one electron at once (negative U), and there the charge 0 lies 0.23 eV higher.", "Counting from the valence-band top, the study from r²SCAN+rVV10's energies, in the same gap, has (+3/+1) at 0.47 eV; (+1/−1) at 0.53 eV.", "At a charge of −1, it has 1 S at 2.23 Å, where S had 1 S at 2.06 Å. At a charge of +1, it has 2 S at 2.24 to 2.33 Å, where S had 1 S at 2.06 Å, and lies 0.9 Å off the site. At a charge of +3, it has 3 S at 2.20 to 2.34 Å, where S had 1 S at 2.06 Å, and lies 1.3 Å off the site."]}, "run_times": {"this_property": ["Our DFT code, r²SCAN single point, 2 runs (12 atoms): 6 s (40 k-points) and 11 s (135 k-points) on 4 vCPUs.", "Our DFT code, r²SCAN single point with band energies, 3 runs (12 atoms, 40 k-points): from 6 s (bands at 63 k-points) to 8 s (bands at 87 k-points) on 16 vCPUs (AMD EPYC), summing to 21 s.", "Our DFT code, r²SCAN single point with band energies, 2 runs (12 atoms): 9 s (81 k-points, bands at 4 k-points) and 11 s (40 k-points, bands at 26 k-points) on 4 vCPUs (AMD EPYC).", "Our DFT code, HSE06 single point with band energies (12 atoms, 81 k-points, bands at 8 k-points): 4.2 min on 16 vCPUs (AMD EPYC).", "Our DFT code, r²SCAN DFPT Γ-point phonons, permittivity and Born charges with their ground state (12 atoms, 60 k-points, further k-points of its own for the field's response): 75 s on 16 vCPUs (AMD EPYC).", "Our DFT code, r²SCAN DFPT Γ-point phonons with their ground state (12 atoms, 240 k-points): 70 s on 16 vCPUs (AMD EPYC).", "pydefect, finite-size charge corrections, 38 runs: 2 to 3 s each on 4 vCPUs, summing to 87 s.", "Its runs, timed or not, include those on the perfect crystal, and the semilocal search for the defect's structures."]}}